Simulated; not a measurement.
{"formula": "Cu2MnGeS4", "space_group": "I-42m", "property": "lattice thermal conductivity", "of": {"temperature_K": 600}, "method": {"name": "the phonons' Boltzmann equation with three-phonon, four-phonon and isotope scattering but none by spins, and wave-like tunnelling between branches, on forces from r²SCAN", "program": "The DFT code, phono3py 4.13 and FourPhonon 1.3, with our own scripts for the force constants", "known_error": "In our test of r²SCAN near 300 K on 7 crystals with such strongly damped phonons, it was typically a factor of 1.4 from the measured value, and mostly too low. None of those was a metal or a magnet, or held hydrogen."}, "notes": ["The crystal is taken as perfectly ordered, and any mixing of its elements on one kind of site, as in a solid solution, would usually lower the conductivity, and greatly if their masses differ widely.", "The conductivity is a mean over directions, for the perfect lattice as it is at 0 K, whether or not that survives to this temperature.", "The force constants were fitted to the forces in 68 randomly displaced supercells, with Born charges found by perturbation theory with PBEsol+U, on the crystal as relaxed in that, with a U of 3.9 eV on Mn.", "The strongest bonds set the cubic forces' share, which says little of a loosely held atom.", "The carriers' medians are weighted by the heat that each mode carries, and that of the free path needn't be the product of the other two. These medians follow whichever modes still carry the heat, so more scattering can raise them.", "Branches are counted from the lowest at each wavevector.", "The phonons' mesh has 1,210 wavevectors, and a listed mode's share of the heat is that of all its equivalent wavevectors together. The modes nearest Γ also stand for the longer waves that the mesh misses, so their shares, and those of the lowest frequencies, depend on the mesh. The four-phonon rates are sampled at random, so the lifetime and share of a mode that is scattered mostly that way can be far off.", "Tunnelling between branches is in the conductivity, and is left out of the shares of the heat and of the medians.", "The heat capacity and the diffusivity too are the vibrations' alone.", "Wavevectors q are in the reciprocal axes of the conventional cell.", "The remaining notes are on the crystal's structure and ground state.", "r²SCAN can choose the wrong magnetic order, or give one to a crystal that really has none."], "caution": "Some of these results are doubtful; see the notes after them.", "values": {"conductivity_W_per_m_K": 3.0, "conductivity_by_axis_W_per_m_K": {"a": 3.0, "b": 3.0, "c": 2.8}, "isotopically_pure_conductivity_W_per_m_K": 3.0, "conductivity_in_100_nm_grains_W_per_m_K": 1.9, "conductivity_by_axis_within_one_100_nm_grain_W_per_m_K": {"a": 2.0, "b": 2.0, "c": 1.7}, "frequency_below_which_heat_is_carried_in_100_nm_grains_cm-1": {"50%": 47, "90%": 101}, "percent_of_heat_by_the_lowest_three_branches_in_100_nm_grains": 84, "lattice_thermal_diffusivity_mm2_per_s": 1.4, "isochoric_heat_capacity_MJ_per_m3_K": 2.12, "heat_carriers": {"median_free_path_nm": 51, "median_speed_km_per_s": 2.5, "median_lifetime_ps": 19, "percent_of_heat_capacity_that_carries_half_the_heat": 0.47}, "frequency_below_which_heat_is_carried_cm-1": {"50%": 41, "90%": 73}, "percent_of_heat_by_frequency_cm-1": {"0 to 20": 16, "20 to 40": 33, "40 to 60": 33, "60 to 80": 8, "80 to 100": 3, "100 to 120": 2, "over 120": 4}, "percent_of_heat_by_branch": {"1": 35, "2": 33, "3": 22, "4": 1, "5": 1, "6": 2, "7 to 24": 7}, "modes_that_carry_the_most_heat": [{"branch": 3, "at": "q = (1/11, 0, 0)", "equivalent_wavevectors": 4, "frequency_cm-1": 28, "speed_km_per_s": 4.9, "lifetime_ps": 40, "percent_of_heat": 5.5}, {"branch": 2, "at": "q = (1/11, 0, 0)", "equivalent_wavevectors": 4, "frequency_cm-1": 18, "speed_km_per_s": 3.0, "lifetime_ps": 94, "percent_of_heat": 5.0}, {"branch": 3, "at": "q = (1/11, 0, 1/5)", "equivalent_wavevectors": 8, "frequency_cm-1": 45, "speed_km_per_s": 5.0, "lifetime_ps": 17, "percent_of_heat": 4.5}, {"branch": 1, "at": "q = (1/11, 0, 0)", "equivalent_wavevectors": 4, "frequency_cm-1": 16, "speed_km_per_s": 2.9, "lifetime_ps": 72, "percent_of_heat": 3.6}, {"branch": 1, "at": "q = (1/11, 0, 1/5)", "equivalent_wavevectors": 8, "frequency_cm-1": 18, "speed_km_per_s": 2.1, "lifetime_ps": 72, "percent_of_heat": 3.4}, {"branch": 3, "at": "q = (1/11, 1/11, 0)", "equivalent_wavevectors": 4, "frequency_cm-1": 43, "speed_km_per_s": 5.1, "lifetime_ps": 24, "percent_of_heat": 3.2}, {"branch": 3, "at": "q = (0, 0, 1/5)", "equivalent_wavevectors": 2, "frequency_cm-1": 31, "speed_km_per_s": 4.8, "lifetime_ps": 38, "percent_of_heat": 3.0}, {"branch": 2, "at": "q = (1/11, 0, 1/5)", "equivalent_wavevectors": 8, "frequency_cm-1": 27, "speed_km_per_s": 3.0, "lifetime_ps": 27, "percent_of_heat": 2.6}], "heat_capacity_weighted_anharmonic_linewidth_percent_of_frequency": 6.1, "cubic_forces_at_classical_thermal_displacements_percent_of_harmonic": 30, "four_phonon_percent_of_heat_carrying_phonons_scattering": 29, "tunnelling_percent_of_conductivity": 8}, "structure": {"cell": {"a": 5.39, "c": 10.455}, "sites": [["Cu", "4d", 0, 0.5, 0.25], ["Mn", "2a", 0, 0, 0], ["Ge", "2b", 0, 0, 0.5], ["S", "8i", 0.2364, 0.2364, 0.3712]], "relaxed_in": "r²SCAN", "starting_structure": "a calculated one from the Alexandria database"}, "ground_state": {"method": "r²SCAN", "program": "dft", "energy_above_hull_meV_per_atom": 0, "magnetic_order": "antiferromagnetic"}, "notes_on_the_results": {"notes": ["The forces are those of the antiferromagnetic state that was calculated, at 0 K. Its spins then have less symmetry than the crystal, so the fit averages the force constants over their domains, and misses the harmonic forces by 0.9%. Heat that the spins carry is left out, and so is their scattering of phonons. That scattering would lower the lattice's part, above all where the spins are disordered. In our test at 300 K, MnF₂, MnO and MnTe, and NiO and Fe₂O₃ with a U, came out at 0.7 to 1.4 times their measured conductivities, but Cr₂O₃ at 3.4 times.", "The conductivity would be 39% higher without four-phonon scattering, and unchanged in the relaxation-time approximation.", "Our own correction for the longest sound waves, which phono3py's mesh samples poorly, gives 15% of the conductivity.", "The grains' walls are taken to scatter every phonon. The conductivity in grains includes 0.23 W/(m K) of tunnelling, which was calculated again with the walls' scattering added to the modes' widths. The values by axis within one grain include tunnelling.", "Tunnelling isn't calculated again for the mean values without four-phonon scattering and with one isotope of each element, but is held at 0.23 W/(m K).", "By the fitted force constants, the lowest optical mode at Γ is 77 cm⁻¹, moving the atoms mostly perpendicular to c, with 43% of its kinetic energy on Cu, 30% on Mn and 21% on S; and the lowest mode of the waves that double the cell, at q = (1/2, 1/2, 0), is 57 cm⁻¹, moving the atoms mostly perpendicular to c, with 77% of its kinetic energy on Cu and 23% on S. A mode can be low because its atoms are heavy, so these shares needn't show which atom is held most loosely.", "At 600 K its phonons are strongly damped. Heat then also shifts their frequencies, which is left out, and can change the value by a third or more.", "A separate calculation of its harmonic spectrum, by frozen waves, found no imaginary mode at its own wavevectors.", "The remaining notes are on the crystal's structure and ground state.", "Without a U, the gap in r²SCAN of a compound with moments on an open d shell can be several times too narrow."]}, "run_times": {"this_property": ["Drawing of randomly displaced supercells: 2 s on 4 vCPUs (AMD EPYC).", "r²SCAN single point, 72 runs (spin-polarised): from 15 s (48 atoms, 6 k-points) to 1.9 min (80 atoms, 12 k-points) on 16 vCPUs (AMD EPYC), summing to 47 min.", "PBEsol+U single point (16 atoms, 30 k-points, spin-polarised): 16 s on 4 vCPUs (AMD EPYC).", "PBEsol+U single point, 2 runs (16 atoms, spin-polarised): 11 s (144 k-points) and 24 s (160 k-points) on 16 vCPUs (AMD EPYC).", "PBEsol+U relaxation (16 atoms, 64 k-points, spin-polarised, 5 steps): 20 s on 16 vCPUs (AMD EPYC).", "PBEsol+U single point with band energies, 2 runs (16 atoms, 144 k-points, spin-polarised): 16 s (bands at 5 k-points) and 50 s (bands at 141 k-points) on 16 vCPUs (AMD EPYC).", "PBEsol+U DFPT permittivity and Born charges with their ground state (16 atoms, 144 k-points, further k-points of its own for the field's response, spin-polarised): 3.6 min on 16 vCPUs (AMD EPYC).", "phono3py and FourPhonon, phonon Boltzmann transport with three-phonon scattering and randomly sampled four-phonon processes, after a fit of force constants to given forces (8 atoms, 1,210 three-phonon q-points): 6.6 min on 16 vCPUs (AMD EPYC).", "Together these used 16 vCPU-hours."]}}